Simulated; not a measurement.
{"property": "formation energy and charge levels of a defect in a 2D semiconductor or insulator", "host": "monolayer MoTe₂ (2H)", "formula": "MoTe2", "defect": "Ti on a site of Mo", "symbol": "Ti_Mo", "series": ["Atoms on a site of Mo, in monolayer MoTe₂, with what is put in changing", "Monolayers with Ti on the site of a cation, with the host changing"], "method": "Plane-wave PAW DFT in our DFT code, on a free-standing monolayer that repeats only in its plane, with no symmetry and no vibrations. r²SCAN+rVV10 made 63 rough relaxations in a cell of 36 sites at one k-point, from different sites, remade bonds, random moves and net spins, and from the lowest neutral shapes among 120 relaxations in the learned potential PET-MAD and in another. r²SCAN+rVV10 relaxed the lowest few at each charge in the main cell of 108 sites at Γ, and HSE06, which has no dispersion here, relaxed the lowest few of those, and each charge's shape at the next. r²SCAN+rVV10 also tried HSE06's lowest. rev-vdW-DF2 relaxed only r²SCAN+rVV10's lowest, or failing that HSE06's. Each of these three functionals has its own lattice, which is held. Forces were brought under 0.025 eV/Å. The charges from −2 to +2 were tried. The screened hybrid is a single point on HSE06's structure. It is r²SCAN with a share of exact exchange that follows the sheet's calculated screening, from 5% at short range to 100% at long range. Spin–orbit coupling is only in the values that name it, which are single points with any moment along the normal. Each listed charge's lowest state in the main cell was tested by our DFT code's search for lower electronic states. A charged cell is corrected to a lone defect by our own form of the dielectric-slab correction (after Komsa and others, Phys. Rev. X 4, 031044), with r²SCAN+rVV10's static polarisabilities and the far atoms' potentials.", "lab_check_and_known_error": "This kind missed its lab check for levels, sites and ionisation energies, and passed it for the type of doping. The levels were measured by tunnelling in Mo and W dichalcogenides on substrates, while these sheets are free, and are themselves uncertain by 0.1 to 0.35 eV. With spin–orbit shifts added, HSE06's one-electron levels missed 21 measured depths by 0.30 eV on average (14% of the gap, against a mark of 10%), mostly by being shallower, and ordered 87% of clearly different pairs rightly. Its charge transition levels missed 12 by 0.29 eV (15%), the screened hybrid's by 0.27 (14%), and both ordered only 55% rightly. HSE06 had the measured type of doping in 24 of 26 cases, and the site, shape or spin in 10 of 14, some of them measured on thicker crystals, and two hosts' ionisation energies missed by 3% on average. Before doubtful measurements were set aside those were 25 of 29, 10 of 15 and, for three hosts, 6%. No formation energy was checked against a measurement. In r²SCAN+rVV10, and mostly in Mo and W dichalcogenides, a cell about twice as large moved formation energies and levels by 0.02 eV on average (under 1% of the mean energy or gap), though a shallow carrier's can move by 0.2. In that functional VASP repeated 49 formation energies to 0.02 eV on average (0.7% of their mean size), and 99 levels to under 0.01 eV (0.3% of the gap). In 59 cases from across this kind, a search with three times the starts found an HSE06 state that was over 0.1 eV lower (4% of a typical gap) at 10 of 195 charges, by up to 0.85 eV, though at none in a Mo or W dichalcogenide.", "definitions": "A defect counts as named while its guests stay near their sites and no other atom leaves its own by most of a bond. Other defects of the same atoms, such as swaps, weren't searched in full. Charge transition levels are thermodynamic, between the lowest shapes and spins found at each charge, and include the weakly screened energy of charging a sheet in vacuum. Of the band gaps, only the screened hybrid's and G₀W₀'s have that energy too, so a level just beyond another method's edge (a negative depth) can be inside a free sheet's gap. The screened hybrid's depths can be a few tenths of an eV too large, as its gap is mostly wider than G₀W₀'s and lacks spin–orbit coupling. A substrate or a dielectric would narrow the gap, and make donors and acceptors shallower. A carrier spreads over the cell if its mean weight on the outer half of the atoms is over 60% of that on all. A charge that is only such a carrier isn't counted, and a method that doesn't hold a charge has no value for its levels. A defect that is positive at mid-gap acts as a donor, and one that is negative as an acceptor, while a neutral one may still be a deep trap. There two charges are given where a level lies within 0.1 eV, and a neutral defect's spread carrier counts as given up. The screening length is 2π times the in-plane polarisability. One-electron levels are Kohn–Sham eigenvalues above that method's valence band, aligned by the far atoms with no charge correction. They're among the ten bands on either side of the last filled one, less those that spread over the cell. Without spin or spin–orbit coupling each holds two electrons. HSE06's solid reservoirs have r²SCAN+rVV10's cells, which are scaled to its own minimum unless they hold layers, chains or molecules. In a limit that is rich in one of the host's elements, the monolayer sets the other's, and no further compound is considered. A method in which the monolayer is unstable against its elements has no such limits. Heights count from the bent sheet, and nearest atoms are in Å from the defect's middle, with z along the normal. Moments are Hirshfeld's. A small v is a vacancy.", "notes": ["Ti_Mo(+1) has another spin within 0.05 eV in HSE06, so its spin is undecided.", "Ti_Mo(0) has another spin within 0.05 eV in HSE06, so its spin is undecided.", "Ti_Mo(0) ended with other moments in r²SCAN+rVV10 with spin–orbit coupling than it started with.", "At the charge +2, HSE06 didn't hold a further hole at the defect.", "In HSE06 the charge +1 is stable over less than 0.15 eV, which is within the method's error."], "host_values": {"lattice_constants_Å": {"HSE06": [3.512], "r²SCAN+rVV10": [3.54], "rev-vdW-DF2": [3.538]}, "bonds_in_HSE06_Å": {"Mo–Te": [2.7]}, "band_gap_eV": {"HSE06": 1.57, "screened hybrid": 1.9, "r²SCAN+rVV10": 1.17, "rev-vdW-DF2": 1.11, "r²SCAN+rVV10 with spin–orbit coupling": 1.04, "G₀W₀ from r²SCAN, on HSE06's structure": 1.67}, "valence_band_from_the_vacuum_eV": {"HSE06": -5.22, "screened hybrid": -5.4, "r²SCAN+rVV10": -5.08, "rev-vdW-DF2": -5.08, "r²SCAN+rVV10 with spin–orbit coupling": -4.95}, "static_screening_length_in_r²SCAN+rVV10_Å": 67.6, "carriers_trapped_by_the_perfect_sheet": {"about": "In the same cells and methods, the sheet with no defect was searched for a pair of holes or of electrons that traps itself, from joined atoms and broken bonds, and in HSE06 for a single carrier, from a few distortions. A positive depth means that they are lower trapped than in the band, and a negative one that the state is metastable. No barrier to trapping was calculated, and none of this was checked against a measurement.", "states": [{"carriers": "an electron", "structure_in_HSE06": "No bond is made or broken. The largest moment is 0.78 μB, on Mo.", "transition": "(0/-1)", "below_the_conduction_band_eV": {"HSE06": -0.06, "screened hybrid": 0.02}}, {"carriers": "two electrons", "structure_in_HSE06": "No bond is made or broken. The largest moment is 0.80 μB, on Mo.", "transition": "(0/-2)", "below_the_conduction_band_eV": {"HSE06": -0.33, "screened hybrid": -0.24}}]}, "formation_energy_eV_per_formula_unit": {"HSE06": -1.0, "r²SCAN+rVV10": -0.66, "rev-vdW-DF2": -0.53}}, "formation_energy_when_neutral_eV": {"from hcp Ti and bcc Mo": {"HSE06": -0.57, "r²SCAN+rVV10": -0.64, "rev-vdW-DF2": -0.44}, "on the two limits": "They are lower bounds, since a guest's own compounds with the host's elements may form first, which can raise them by several eV.", "Mo-rich, with Ti from hcp Ti": {"HSE06": -0.57, "r²SCAN+rVV10": -0.64, "rev-vdW-DF2": -0.44}, "Te-rich, with Ti from hcp Ti": {"HSE06": -1.57, "r²SCAN+rVV10": -1.3, "rev-vdW-DF2": -0.97}}, "charge_with_the_Fermi_level_at_mid_gap": {"HSE06": "-1", "screened hybrid": "-1", "r²SCAN+rVV10": "-1", "rev-vdW-DF2": "-1"}, "charges_stable_within_the_gap": {"HSE06": [1, 0, -1, -2], "screened hybrid": [1, 0, -1, -2]}, "charge_transition_levels": [{"transition": "(+1/0)", "from_the_vacuum_eV": {"HSE06": -5.18, "screened hybrid": -5.17, "r²SCAN+rVV10": -5.19, "rev-vdW-DF2": -5.27, "r²SCAN+rVV10 with spin–orbit coupling": -5.17}, "above_the_valence_band_eV": {"HSE06": 0.04, "screened hybrid": 0.23, "r²SCAN+rVV10": -0.12, "rev-vdW-DF2": -0.19, "r²SCAN+rVV10 with spin–orbit coupling": -0.23}, "below_the_conduction_band_eV": {"HSE06": 1.53, "screened hybrid": 1.67, "r²SCAN+rVV10": 1.29, "rev-vdW-DF2": 1.29, "r²SCAN+rVV10 with spin–orbit coupling": 1.27}}, {"transition": "(0/-1)", "from_the_vacuum_eV": {"HSE06": -4.56, "screened hybrid": -4.55, "r²SCAN+rVV10": -4.59, "rev-vdW-DF2": -4.67, "r²SCAN+rVV10 with spin–orbit coupling": -4.56}, "above_the_valence_band_eV": {"HSE06": 0.66, "screened hybrid": 0.84, "r²SCAN+rVV10": 0.49, "rev-vdW-DF2": 0.41, "r²SCAN+rVV10 with spin–orbit coupling": 0.38}, "below_the_conduction_band_eV": {"HSE06": 0.91, "screened hybrid": 1.06, "r²SCAN+rVV10": 0.69, "rev-vdW-DF2": 0.7, "r²SCAN+rVV10 with spin–orbit coupling": 0.65}}, {"transition": "(-1/-2)", "from_the_vacuum_eV": {"HSE06": -3.89, "screened hybrid": -3.88, "r²SCAN+rVV10": -3.93, "rev-vdW-DF2": -3.99, "r²SCAN+rVV10 with spin–orbit coupling": -3.9}, "above_the_valence_band_eV": {"HSE06": 1.33, "screened hybrid": 1.51, "r²SCAN+rVV10": 1.15, "rev-vdW-DF2": 1.09, "r²SCAN+rVV10 with spin–orbit coupling": 1.05}, "below_the_conduction_band_eV": {"HSE06": 0.24, "screened hybrid": 0.39, "r²SCAN+rVV10": 0.03, "rev-vdW-DF2": 0.02, "r²SCAN+rVV10 with spin–orbit coupling": -0.01}}], "agreement_of_the_methods": "HSE06, r²SCAN+rVV10 and rev-vdW-DF2 agree on the sign of the formation energy from the elements, and span 0.20 eV, or 31% of the largest. HSE06, screened hybrid, r²SCAN+rVV10 and rev-vdW-DF2 agree on its charge at mid-gap. From the vacuum, the 4 functionals' (+1/0) levels span 0.10 eV, or 6% of HSE06's gap. From the vacuum, the 4 functionals' (0/-1) levels span 0.12 eV, or 8% of HSE06's gap. From the vacuum, the 4 functionals' (-1/-2) levels span 0.11 eV, or 7% of HSE06's gap.", "states": [{"charge": 1, "method": "HSE06", "net_spin_μB": 3, "structure": "One Ti lies on a site of Mo, with 6 Te at 2.74 Å and 6 Mo at 3.63 Å.", "largest_moments_μB": ["Mo 0.46", "Mo 0.46", "Mo 0.46", "Mo 0.46", "Mo 0.46", "Mo 0.46", "Ti 0.34"], "Bader_charges_e": ["Ti +1.45"], "one_electron_levels_in_the_gap_eV": {"HSE06": ["1.10: up, empty, 74% on Mo, 25% on Te", "1.56 (×2): up, empty, 57% on Mo, 42% on Te", "0.65 (×3): down, empty, 62% on Mo, 27% on Te, 12% on Ti"], "r²SCAN+rVV10 with spin–orbit coupling": ["0.11: empty", "0.16: empty", "0.22: empty", "0.77: empty"]}, "charge_correction_eV": 0.63, "nearest_atoms": ["Ti 0.00 0.00 0.00", "Te 1.81 -1.04 -1.77", "Te -1.81 -1.04 -1.77", "Te 0.00 2.09 -1.77", "Te 1.81 -1.05 1.77", "Te 0.00 2.09 1.77", "Te -1.81 -1.05 1.77", "Mo 3.63 -0.03 0.00", "Mo 1.84 -3.13 0.00", "Mo 1.79 3.16 0.00", "Mo -3.63 -0.03 0.00", "Mo -1.79 3.16 0.00", "Mo -1.84 -3.13 0.00"], "next_states_found": [{"higher_by_eV": {"HSE06": 0.02}, "net_spin_μB": 1, "structure": "One Ti lies on a site of Mo, with 6 Te at 2.74 Å and 6 Mo at 3.63 Å. Its moments are opposed (a broken-symmetry state), so this isn't a true gap between multiplets."}]}, {"charge": 0, "method": "HSE06", "net_spin_μB": 2, "structure": "One Ti lies 0.05 Å sideways from a site of Mo, with 6 Te at 2.72 (×4) and 2.76 (×2) Å and 6 Mo at 3.51 (×2), 3.61 (×2) and 3.68 (×2) Å.", "largest_moments_μB": ["Mo 0.52", "Mo 0.52", "Mo 0.46", "Mo 0.46", "Ti 0.20", "Mo -0.08", "Mo -0.08"], "Bader_charges_e": ["Ti +1.44"], "one_electron_levels_in_the_gap_eV": {"HSE06": ["1.24: up, empty, 71% on Mo, 27% on Te", "0.72: down, empty, 60% on Mo, 28% on Te, 13% on Ti", "0.79: down, empty, 62% on Mo, 28% on Te, 11% on Ti"], "r²SCAN+rVV10 with spin–orbit coupling": ["0.23 (×2): empty"]}, "nearest_atoms": ["Ti 0.00 0.00 0.00", "Te -1.84 -1.06 -1.75", "Te 1.75 -1.06 1.79", "Te -0.04 2.05 1.79", "Te -0.04 2.05 -1.79", "Te 1.75 -1.06 -1.79", "Te -1.85 -1.07 1.75", "Mo 3.51 0.01 0.00", "Mo 1.77 3.03 0.00", "Mo -1.80 3.13 0.00", "Mo 1.81 -3.12 0.00", "Mo -3.68 -0.07 0.00", "Mo -1.90 -3.15 0.00"], "next_states_found": [{"higher_by_eV": {"HSE06": 0.02}, "net_spin_μB": 0, "structure": "One Ti lies on a site of Mo, with 6 Te at 2.72 (×4) and 2.75 (×2) Å and 6 Mo at 3.51 (×2), 3.61 (×2) and 3.68 (×2) Å. Its moments are opposed (a broken-symmetry state), so this isn't a true gap between multiplets."}, {"higher_by_eV": {"HSE06": 0.16}, "net_spin_μB": 0, "structure": "One Ti lies 0.11 Å sideways from a site of Mo, with 6 Te at 2.67 (×2) and 2.76 (×4) Å and 6 Mo at 3.40 (×2), 3.57 (×2) and 3.70 (×2) Å."}]}, {"charge": -1, "method": "HSE06", "net_spin_μB": 1, "structure": "One Ti lies 0.05 Å sideways from a site of Mo, with 6 Te at 2.70 (×2) and 2.74 (×4) Å and 6 Mo at 3.50 (×2), 3.57 (×2) and 3.67 (×2) Å.", "largest_moments_μB": ["Mo 0.51", "Mo 0.51", "Mo -0.10", "Mo -0.10", "Mo 0.09", "Mo 0.09", "Mo -0.08"], "Bader_charges_e": ["Ti +1.43"], "one_electron_levels_in_the_gap_eV": {"HSE06": ["0.13 (×2): up, filled, 68% on Mo, 26% on Te, 6% on Ti", "1.41: up, empty, 69% on Mo, 28% on Te", "0.11 (×2): down, filled, 65% on Mo, 26% on Te, 8% on Ti", "0.88: down, empty, 60% on Mo, 29% on Te, 11% on Ti"], "r²SCAN+rVV10 with spin–orbit coupling": ["0.07: filled", "0.11: filled", "0.36: empty"]}, "charge_correction_eV": 0.66, "nearest_atoms": ["Ti 0.00 0.00 0.00", "Te 1.74 -1.00 1.81", "Te 1.74 -1.00 -1.81", "Te -0.04 2.09 -1.77", "Te -1.83 -1.01 -1.77", "Te -0.04 2.09 1.77", "Te -1.83 -1.01 1.77", "Mo 1.72 -3.05 0.00", "Mo 3.50 0.04 0.00", "Mo 1.76 3.11 0.00", "Mo -1.81 -3.08 0.00", "Mo -1.79 3.20 0.00", "Mo -3.67 -0.05 0.00"]}, {"charge": -2, "method": "HSE06", "net_spin_μB": 0, "structure": "One Ti lies on a site of Mo, with 6 Te at 2.72 Å and 6 Mo at 3.57 Å.", "Bader_charges_e": ["Ti +1.43"], "one_electron_levels_in_the_gap_eV": {"HSE06": ["0.17: filled, 60% on Mo, 29% on Te, 12% on Ti", "0.28 (×2): filled, 62% on Mo, 29% on Te, 9% on Ti"], "r²SCAN+rVV10 with spin–orbit coupling": ["0.11 (×4): filled", "0.24 (×2): filled"]}, "charge_correction_eV": 2.63, "nearest_atoms": ["Ti 0.00 0.00 0.00", "Te 0.00 2.06 -1.78", "Te 0.00 2.06 1.78", "Te 1.78 -1.03 -1.78", "Te -1.78 -1.03 -1.78", "Te 1.78 -1.03 1.79", "Te -1.78 -1.03 1.78", "Mo 1.79 -3.09 0.00", "Mo 3.57 -0.01 0.00", "Mo -1.80 -3.09 0.00", "Mo -3.57 -0.01 0.00", "Mo -1.78 3.10 0.00", "Mo 1.78 3.10 0.00"]}], "run_times": ["r²SCAN+rVV10 single point in our DFT code (36 atoms): 14 s on 4 vCPUs (AMD EPYC).", "r²SCAN+rVV10 rough relaxations of the search, up to eight in turn, in our DFT code, 16 runs (36 atoms): 40 to 1,435 s each on 4 vCPUs (AMD EPYC, Intel Xeon).", "relaxations with a learned potential, and not DFT (36 atoms): 10 s on one shared H100.", "relaxations with the learned potential PET-MAD, and not DFT (36 atoms): 46 s on 16 vCPUs (Intel Xeon).", "r²SCAN+rVV10 single point in our DFT code, 6 runs (108 atoms): 43 to 133 s each on 16 vCPUs (AMD EPYC).", "r²SCAN+rVV10 relaxation in our DFT code, 8 runs (108 atoms): 50 to 190 s each on 16 vCPUs (AMD EPYC).", "HSE06 single point in our DFT code (108 atoms): 14 s on one H100.", "HSE06 relaxation in our DFT code, 8 runs (108 atoms): 13 to 27 s each on one H200.", "HSE06 relaxation in our DFT code, 3 runs (108 atoms): 16 to 26 s each on one H100.", "HSE06 search for a lower electronic state in our DFT code, 3 runs (108 atoms): 51 to 80 s each on one H200.", "r²SCAN+rVV10 search for a lower electronic state in our DFT code, 5 runs (108 atoms): 282 to 1,364 s each on 16 vCPUs (AMD EPYC).", "screened hybrid single point in our DFT code (108 atoms): 31 s on one H200.", "screened hybrid single point with a search for a lower electronic state in our DFT code, 4 runs (108 atoms): 65 to 146 s each on one H200.", "rev-vdW-DF2 single point in our DFT code (108 atoms): 26 s on 16 vCPUs (AMD EPYC).", "rev-vdW-DF2 relaxation with a search for a lower electronic state in our DFT code, 4 runs (108 atoms): 76 to 259 s each on 16 vCPUs (AMD EPYC).", "r²SCAN+rVV10 spin–orbit single point in our DFT code (108 atoms): 15 s on one H200.", "r²SCAN+rVV10 spin–orbit single point with a search for a lower electronic state in our DFT code, 3 runs (108 atoms): 24 to 129 s each on one H200.", "HSE06 search for a lower electronic state in our DFT code (108 atoms): 57 s on one H100.", "r²SCAN+rVV10 spin–orbit single point with a search for a lower electronic state in our DFT code (108 atoms): 55 s on one H100."]}